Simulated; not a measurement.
{"material": "amorphous SiO₂/largely crystalline HfO₂ with an oxide layer of 75% Tc and 25% B", "family": "dipole layers between amorphous silica and largely crystalline hafnia", "design": {"dopant": "B", "codopant": "Tc", "share": 75}, "added_cations_1e14_per_cm2": {"B": 1.81, "Tc": 5.44}, "method": "Learned potentials made this structure. NEP89 quenched the two films, and PET-MAD relaxed them, and then, with every mass set to 25 u, melted the middle of the stack at 5000 K, held it at 3200 K for 4.5 ps, cooled it to 1400 K in 9 ps and then to 100 K, and relaxed it. r²SCAN at 500 eV (PAW, Γ point, dipole correction) then relaxed it for up to 12 steps, towards 0.12 eV/Å. Atoms tagged 0 stayed where the potentials put them, and those tagged 2 moved as one body. The undoped stacks' and crystalline oxides' values were calculated beforehand in the DFT code, with the same PAW files. A threshold shift is the vacuum step of a blank, which is the same stack with a layer of HfO₂, less this stack's. In trials with Tc alone, no chain of bonds joined the silica to the hafnia in 8 of 11 cells. The shift of such a cell is that of two separate faces with the oxide between them, and not of a bonded gate stack.", "check_against_measurements": "This method missed its check: for six elements, differences between mean shifts were 0.32 V off, where 0.25 was allowed and predicting no change gives 0.44. That supports a large change's direction, and not its size. The other quantities are unchecked. No measured shift was compared for B. No measured shift was compared for Tc.", "limits": "There is no silicon channel, gate metal or fixed charge, and the layer was put at the interface by hand. The potentials have no explicit long-range electrostatics. PET-MAD's energies favour large dipoles more than r²SCAN's do, so it probably exaggerates differences between layers. The slab's free faces can set its gap. The melt's height is fixed by an assumed volume for each oxide, which the added thickness mostly repeats.", "note": "This is one small glass. Its step scatters from glass to glass by 0.6 to 1.2 V, depending on the layer, so only the mean of many is a prediction. A state's shares are as the DFT code divides it among the atoms, and another division would give other shares.", "zero_of_the_shifts": "The blank only adds HfO₂ to HfO₂, which should shift nothing, yet its vacuum step lies 0.26 ± 0.05 V from that of the stack with no layer, for an unknown cause. So the zero of these shifts is unsure by about that much, and those from the blank were mostly more negative than the measured ones.", "r2SCAN": {"vacuum_step_hafnia_less_silica_eV": -2.262, "slab_gap_eV": 1.02, "highest_filled_state_shares": {"O": 0.94, "Si": 0.0, "Hf": 0.05, "Tc": 0.01, "B": 0.0}, "lowest_empty_state_shares": {"O": 0.48, "Si": 0.0, "Hf": 0.02, "Tc": 0.5, "B": 0.0}, "threshold_shift_V": 1.346, "largest_force_left_eV_per_angstrom": 0.558, "dopants": {"B": {"effective_coordination_number": 2.47, "oxygen_bond_angstrom": 1.321, "share_of_its_oxygens_on_Si": 0.4, "share_of_its_oxygens_on_Hf": 0.6}, "Tc": {"effective_coordination_number": 4.04, "oxygen_bond_angstrom": 1.735, "share_of_its_oxygens_on_Si": 0.12, "share_of_its_oxygens_on_Hf": 0.42}}, "Si_O_Si_bridges": 45, "oxygens_on_one_Si": 6, "O_O_bonds": 0}, "structure_from_the_learned_potentials": {"cell_angstrom": [10.5, 10.5, 32.0], "elements": "O O O O O O O O O O Si O O Si O Si O Si Si Si O O Si O Si Si O O O O O O O O O Si Si Si Si O O O O Si Si Si Si O O O O O O Si O Si Si Si O Si Si O O O Si O O O O O O O O O Hf O O Hf O O O O Hf Hf O Hf Hf O O O O O O O Hf Hf Hf O O O Hf O O O O Hf O O O O O Hf Hf O O O O Hf O O O Hf Hf O O Hf Hf O O O Hf O Hf O O Hf Hf O Hf O Hf O O O O O Tc B O O O O O O O O O Tc O O Tc Tc B O O O O O O O Tc Tc O O O O", "tags": "11111101011001100110110011000111111010000000110010101101010001010100000021221212222211112112111112211221111222121222221121212211222221111121221111111111111111111111111111111111", "positions_angstrom": [[4.635, 4.361, 12.725], [9.46, 5.211, 16.904], [8.966, 9.998, 10.832], [0.803, 0.691, 10.526], [10.341, 5.337, 11.141], [9.098, 0.479, 15.582], [4.453, 9.65, 6.994], [9.605, 1.032, 12.895], [8.537, 1.467, 6.546], [9.833, 8.01, 17.586], [3.826, 5.647, 12.166], [7.376, 3.233, 5.233], [0.946, 4.693, 7.235], [4.49, 3.084, 13.732], [5.599, 0.185, 10.8], [6.876, 3.673, 9.156], [5.668, 2.308, 6.758], [5.63, 0.379, 12.401], [0.715, 2.346, 10.44], [7.638, 4.477, 6.274], [7.696, 4.604, 10.212], [6.969, 2.111, 9.632], [7.037, 1.801, 6.018], [3.736, 7.984, 9.053], [9.691, 1.522, 14.431], [10.182, 10.246, 9.794], [4.227, 7.091, 6.647], [0.634, 2.072, 6.826], [2.06, 8.692, 7.128], [10.492, 6.972, 13.035], [4.951, 1.73, 12.941], [4.177, 5.816, 10.592], [7.192, 0.322, 12.779], [9.782, 3.125, 10.176], [2.227, 5.624, 12.238], [10.15, 5.696, 7.258], [0.646, 5.594, 12.519], [1.544, 3.213, 7.564], [5.978, 0.838, 9.405], [6.539, 0.26, 5.641], [0.088, 8.867, 8.96], [5.784, 6.479, 8.623], [7.687, 3.846, 7.772], [4.573, 2.698, 7.884], [5.393, 8.049, 12.565], [4.843, 7.056, 9.811], [0.469, 8.68, 7.378], [9.09, 5.178, 6.133], [5.617, 7.921, 10.942], [5.279, 3.87, 8.798], [4.905, 9.541, 12.972], [10.352, 9.984, 6.602], [1.397, 2.734, 11.865], [8.675, 10.308, 12.405], [9.738, 0.863, 8.733], [1.403, 3.034, 13.471], [5.798, 6.813, 7.016], [9.342, 4.712, 10.054], [4.536, 1.378, 8.84], [9.944, 0.983, 7.132], [3.575, 8.362, 7.464], [9.025, 8.99, 13.237], [6.461, 5.6, 6.187], [8.49, 2.543, 14.949], [6.073, 9.755, 6.857], [2.903, 3.048, 14.025], [9.519, 5.755, 8.752], [6.605, 8.215, 6.705], [3.15, 3.108, 7.223], [6.627, 10.364, 8.273], [1.504, 2.949, 9.152], [10.481, 7.232, 6.861], [4.605, 1.333, 24.95], [8.078, 0.182, 21.114], [1.103, 8.054, 26.34], [1.1, 9.308, 24.756], [1.005, 6.652, 15.783], [6.351, 5.469, 25.239], [6.789, 7.704, 13.294], [1.105, 6.582, 24.952], [6.351, 4.095, 26.709], [8.099, 9.31, 24.757], [9.852, 5.471, 25.239], [4.604, 2.802, 26.341], [8.033, 5.531, 21.328], [10.024, 6.34, 21.41], [4.73, 9.252, 22.536], [9.649, 7.974, 22.668], [8.102, 6.585, 24.949], [9.639, 2.692, 22.76], [4.767, 4.7, 17.728], [1.106, 4.056, 24.76], [9.872, 5.216, 23.121], [4.256, 7.438, 21.769], [1.175, 3.578, 22.652], [2.853, 6.071, 21.186], [6.284, 1.192, 20.872], [2.854, 1.655, 26.767], [2.852, 4.096, 26.718], [4.589, 8.617, 17.842], [8.066, 3.996, 22.687], [9.848, 1.656, 26.767], [2.854, 6.906, 26.767], [10.046, 2.834, 17.881], [6.643, 8.016, 22.403], [6.1, 6.342, 21.436], [2.837, 9.927, 22.954], [6.352, 9.346, 26.715], [8.103, 1.338, 24.941], [4.602, 6.584, 24.948], [6.202, 6.938, 19.525], [9.85, 0.22, 25.24], [4.518, 3.592, 22.664], [6.351, 6.904, 26.766], [9.852, 6.906, 26.765], [4.608, 9.309, 24.754], [4.6, 4.057, 24.758], [2.852, 0.22, 25.239], [9.716, 5.188, 19.423], [9.923, 0.047, 23.08], [1.101, 1.333, 24.956], [8.101, 9.339, 22.66], [4.604, 8.054, 26.339], [4.341, 2.151, 21.045], [2.853, 9.347, 26.708], [8.102, 2.804, 26.336], [5.754, 2.886, 17.022], [1.412, 7.48, 21.573], [8.102, 4.062, 24.754], [6.357, 1.653, 26.764], [8.102, 8.054, 26.34], [9.851, 4.098, 26.711], [6.355, 0.217, 25.239], [7.146, 9.447, 18.486], [1.087, 4.997, 21.161], [0.99, 9.139, 22.615], [9.91, 1.293, 21.312], [7.426, 3.953, 18.014], [1.102, 2.806, 26.344], [6.758, 7.305, 16.781], [2.853, 5.468, 25.244], [9.847, 9.347, 26.712], [7.087, 1.474, 16.62], [2.865, 2.647, 23.122], [1.066, 2.219, 21.17], [8.875, 7.203, 15.099], [8.551, 7.16, 12.866], [3.96, 5.37, 18.414], [2.689, 3.345, 19.339], [4.629, 4.911, 21.096], [8.291, 5.532, 13.228], [9.461, 7.905, 20.082], [2.891, 5.174, 23.045], [6.352, 10.498, 23.142], [3.161, 6.082, 19.097], [1.552, 8.672, 18.754], [4.012, 1.987, 17.492], [9.931, 6.756, 16.344], [6.516, 2.707, 22.283], [9.908, 0.04, 18.565], [6.167, 8.111, 18.137], [3.685, 1.99, 19.285], [8.135, 1.48, 15.804], [2.758, 0.61, 19.421], [5.144, 10.113, 20.844], [8.418, 7.226, 11.208], [5.276, 3.219, 15.135], [8.652, 2.746, 20.216], [5.763, 2.004, 19.098], [6.274, 5.143, 23.159], [8.986, 3.772, 18.762], [10.48, 9.065, 19.16], [0.432, 9.976, 20.83], [0.707, 2.009, 14.52], [0.517, 4.396, 13.615], [4.284, 6.966, 12.994]]}, "structure_after_r2SCAN": {"cell_angstrom": [10.5, 10.5, 32.0], "elements": "O O O O O O O O O O Si O O Si O Si O Si Si Si O O Si O Si Si O O O O O O O O O Si Si Si Si O O O O Si Si Si Si O O O O O O Si O Si Si Si O Si Si O O O Si O O O O O O O O O Hf O O Hf O O O O Hf Hf O Hf Hf O O O O O O O Hf Hf Hf O O O Hf O O O O Hf O O O O O Hf Hf O O O O Hf O O O Hf Hf O O Hf Hf O O O Hf O Hf O O Hf Hf O Hf O Hf O O O O O Tc B O O O O O O O O O Tc O O Tc Tc B O O O O O O O Tc Tc O O O O", "tags": "11111101011001100110110011000111111010000000110010101101010001010100000021221212222211112112111112211221111222121222221121212211222221111121221111111111111111111111111111111111", "positions_angstrom": [[4.527, 4.36, 12.779], [9.198, 5.64, 17.154], [8.943, 10.008, 10.811], [0.786, 0.693, 10.534], [10.29, 5.352, 11.171], [8.988, 0.495, 15.582], [4.453, 9.65, 6.994], [9.535, 1.046, 12.893], [8.537, 1.467, 6.546], [9.442, 8.5, 17.593], [3.776, 5.662, 12.175], [7.376, 3.233, 5.233], [0.946, 4.693, 7.235], [4.408, 3.063, 13.756], [5.583, 0.202, 10.805], [6.876, 3.673, 9.156], [5.668, 2.308, 6.758], [5.598, 0.383, 12.401], [0.694, 2.348, 10.429], [7.638, 4.477, 6.274], [7.685, 4.605, 10.218], [6.97, 2.11, 9.633], [7.037, 1.801, 6.018], [3.736, 7.984, 9.053], [9.576, 1.538, 14.427], [10.176, 10.244, 9.788], [4.227, 7.091, 6.647], [0.634, 2.072, 6.826], [2.06, 8.692, 7.128], [10.405, 6.959, 13.102], [4.958, 1.74, 12.98], [4.16, 5.814, 10.608], [7.156, 0.265, 12.781], [9.77, 3.137, 10.162], [2.176, 5.707, 12.244], [10.15, 5.696, 7.258], [0.6, 5.61, 12.542], [1.544, 3.213, 7.564], [5.978, 0.838, 9.405], [6.539, 0.26, 5.641], [0.088, 8.867, 8.96], [5.784, 6.479, 8.623], [7.687, 3.846, 7.772], [4.573, 2.698, 7.884], [5.347, 8.074, 12.537], [4.829, 7.043, 9.802], [0.469, 8.68, 7.378], [9.09, 5.178, 6.133], [5.592, 7.924, 10.932], [5.279, 3.87, 8.798], [4.839, 9.556, 12.954], [10.352, 9.984, 6.602], [1.331, 2.743, 11.879], [8.645, 10.302, 12.379], [9.738, 0.863, 8.733], [1.326, 3.017, 13.485], [5.798, 6.813, 7.016], [9.326, 4.719, 10.05], [4.536, 1.378, 8.84], [9.944, 0.983, 7.132], [3.575, 8.362, 7.464], [9.046, 8.993, 13.21], [6.461, 5.6, 6.187], [8.35, 2.543, 14.916], [6.073, 9.755, 6.857], [2.826, 2.956, 14.034], [9.519, 5.755, 8.752], [6.605, 8.215, 6.705], [3.15, 3.108, 7.223], [6.627, 10.364, 8.273], [1.504, 2.949, 9.152], [10.481, 7.232, 6.861], [4.358, 0.84, 25.14], [7.818, -0.145, 21.371], [0.856, 7.561, 26.53], [0.853, 8.815, 24.947], [0.696, 7.02, 15.926], [6.104, 4.976, 25.43], [6.762, 7.783, 13.263], [0.858, 6.089, 25.142], [6.104, 3.602, 26.9], [7.852, 8.817, 24.947], [9.605, 4.978, 25.43], [4.357, 2.309, 26.532], [7.784, 5.09, 21.474], [9.79, 5.918, 21.584], [4.478, 8.845, 22.739], [9.35, 7.568, 22.718], [7.855, 6.092, 25.14], [9.373, 2.267, 22.813], [4.585, 4.579, 17.875], [0.858, 3.564, 24.95], [9.62, 4.791, 23.288], [4.015, 7.021, 21.989], [0.941, 3.127, 22.796], [2.625, 5.655, 21.381], [6.023, 0.771, 20.804], [2.607, 1.162, 26.958], [2.605, 3.603, 26.908], [4.338, 8.477, 18.139], [7.814, 3.544, 22.857], [9.6, 1.163, 26.957], [2.607, 6.413, 26.958], [9.771, 2.809, 17.752], [6.395, 7.61, 22.622], [5.88, 5.955, 21.645], [2.584, 9.498, 23.192], [6.105, 8.853, 26.905], [7.856, 0.845, 25.132], [4.355, 6.092, 25.138], [6.034, 6.881, 19.797], [9.603, -0.273, 25.431], [4.306, 3.155, 22.79], [6.104, 6.41, 26.957], [9.605, 6.413, 26.956], [4.361, 8.816, 24.945], [4.352, 3.564, 24.949], [2.605, -0.273, 25.43], [9.517, 4.881, 19.579], [9.685, -0.406, 23.273], [0.854, 0.84, 25.147], [7.832, 8.987, 22.866], [4.357, 7.561, 26.53], [4.119, 1.806, 21.054], [2.606, 8.854, 26.899], [7.855, 2.311, 26.526], [5.56, 2.793, 17.077], [1.173, 7.029, 21.812], [7.855, 3.569, 24.944], [6.11, 1.16, 26.955], [7.854, 7.561, 26.531], [9.604, 3.604, 26.901], [6.108, -0.276, 25.429], [6.651, 9.662, 19.126], [0.858, 4.575, 21.339], [0.747, 8.693, 22.826], [9.727, 0.832, 21.36], [7.228, 3.865, 18.158], [0.855, 2.313, 26.534], [6.753, 7.654, 17.212], [2.606, 4.975, 25.435], [9.6, 8.854, 26.902], [6.986, 1.488, 16.649], [2.662, 2.202, 23.218], [0.855, 1.819, 21.306], [8.572, 7.349, 15.123], [8.488, 7.186, 12.831], [3.753, 5.198, 18.581], [2.501, 3.178, 19.442], [4.419, 4.535, 21.251], [8.223, 5.57, 13.236], [9.419, 7.587, 20.068], [2.674, 4.716, 23.216], [6.087, 10.048, 23.373], [2.974, 5.894, 19.3], [1.296, 8.542, 18.813], [3.803, 1.886, 17.484], [9.607, 7.104, 16.423], [6.304, 2.28, 22.304], [9.738, 0.096, 19.183], [5.923, 8.195, 18.573], [3.469, 1.804, 19.284], [8.011, 1.491, 15.79], [2.552, 0.416, 19.323], [4.822, 9.755, 21.057], [8.375, 7.239, 11.176], [5.135, 3.203, 15.204], [8.486, 2.345, 20.198], [5.54, 1.786, 19.112], [6.025, 4.702, 23.334], [8.759, 3.503, 18.886], [10.243, 8.927, 19.264], [0.303, 9.54, 21.059], [0.582, 2.047, 14.558], [0.511, 4.418, 13.642], [4.281, 6.964, 13.003]]}, "run_times": ["melt and quench of 2 cells with the learned potential PET-MAD, 64 runs (176 atoms): 3,810 to 7,221 s each on 4 vCPUs (AMD EPYC).", "r²SCAN relaxation, 127 runs (176 atoms): 197 to 989 s each on 16 vCPUs (AMD EPYC, Intel Xeon).", "HSE06 single point, 3 runs (176 atoms): 1,290 to 1,454 s each on 16 vCPUs (AMD EPYC, Intel Xeon)."]}